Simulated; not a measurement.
{"formula": "LaIrInGa4", "space_group": "P4/mmm", "property": "relaxed structure and formation energy", "method": {"name": "r²SCAN", "program": "dft", "known_error": "On alloys and other crystals with few anions or none in our tests, it missed measured formation enthalpies by 0.05 eV per atom and volumes by 1.5% on average. Its competing phases and elements may have used any of our builds. Put on one zero, their energies agreed within 0.13 meV per atom in nine of ten, but about one magnetic run in fifty ended in another state."}, "notes": ["A learned potential took the relaxation's first steps, and DFT finished it. No distortion of lower symmetry was looked for, except any that an order of spins or orbitals brings, so the crystal may be unstable against one.", "The values with spin–orbit coupling rest on a further run, with no atom moved. All the others leave it out.", "The hull is built from a list of measured and predicted phases of these elements, in the same method. Most of those were relaxed by a learned potential and then loosely by DFT, which in a few left the potential's cell as it was.", "In our tests the cohesive energies of 22 transition metals missed by 0.4 eV per atom on average, and a compound carries its elements' errors in proportion.", "The states at the Fermi level are averaged over about 0.1 eV.", "The formation energy is relative to double hcp La, fcc Ir, tetragonal In and α-Ga.", "Our list of phases has no other structure of this formula, so none was compared."], "structure": {"cell": {"a": 4.5, "c": 7.024}, "sites": [["La", "1a", 0, 0, 0], ["Ir", "1b", 0, 0, 0.5], ["In", "1c", 0.5, 0.5, 0], ["Ga", "4i", 0, 0.5, 0.3156]], "relaxed_in": "r²SCAN", "before_relaxation": {"source": "a calculated one from the Open Quantum Materials Database", "space_group": "P4/mmm", "cell": {"a": 4.536, "c": 7.033}, "sites": [["La", "1a", 0, 0, 0], ["Ir", "1b", 0, 0, 0.5], ["In", "1c", 0.5, 0.5, 0], ["Ga", "4i", 0, 0.5, 0.3131]]}}, "values": {"formation_energy_eV_per_atom": -0.581, "energy_above_hull_meV_per_atom": 46, "cohesive_energy_eV_per_atom": 4.13, "band_gap_eV": 0.0, "states_at_fermi_level_per_eV_per_atom": 0.3, "unenhanced_sommerfeld_coefficient_mJ_per_K2_per_mol_of_atoms": 0.7, "density_g_per_cm3": 8.46, "volume_Å3_per_atom": 20.32, "magnetic_order": "none", "formation_energy_with_spin_orbit_eV_per_atom": -0.578, "band_gap_with_spin_orbit_eV": 0.0, "states_at_fermi_level_with_spin_orbit_per_eV_per_atom": 0.29, "dimensions_of_bonding": 3, "is_polar": false, "nearest_neighbours_Å": {"Ga–Ga": 2.59, "Ir–Ga": 2.6, "In–Ga": 3.16, "La–Ga": 3.16}, "neighbours": {"La": "8 Ga at 3.16 Å, 4 In at 3.18 Å and 2 Ir at 3.51 Å", "Ir": "8 Ga at 2.60 Å and 2 La at 3.51 Å", "In": "8 Ga at 3.16 Å and 4 La at 3.18 Å [cuboctahedron]", "Ga": "5 Ga (1 at 2.59 and 4 at 3.18 Å), 2 Ir at 2.60 Å, 2 La at 3.16 Å and 2 In at 3.16 Å"}, "lowest_mixture_of_other_formulas": [{"formula": "La2Ir3Ga9", "space_group": "Cmcm", "share_of_atoms": 0.571, "formation_energy_eV_per_atom": -0.731, "structure_is_by_analogy": true}, {"formula": "La2IrGa10", "space_group": "I4/mmm", "share_of_atoms": 0.265, "formation_energy_eV_per_atom": -0.597, "structure_is_by_analogy": true}, {"formula": "LaIn6", "space_group": "P4/nbm", "share_of_atoms": 0.143, "formation_energy_eV_per_atom": -0.353, "structure_is_by_analogy": true}, {"formula": "In", "share_of_atoms": 0.02}], "energy_above_that_mixture_meV_per_atom": 46}, "notes_on_the_results": {"notes": ["No lower state came from starting with parallel or opposed spins."]}, "run_times": {"relaxation_and_ground_state": ["The learned potential PET-MAD, first guess at the structure, which DFT may not use (7 atoms): 10 s on 4 vCPUs (AMD EPYC).", "r²SCAN single point, 10 runs: from 7 s (7 atoms, 216 k-points, light settings) to 24 s (14 atoms, 128 k-points, spin-polarised, light settings) on 4 vCPUs (AMD EPYC), summing to 2.4 min.", "r²SCAN relaxation (7 atoms, 294 k-points, 5 steps): 17 s on 4 vCPUs (AMD EPYC).", "r²SCAN single point with band energies (7 atoms, 288 k-points, bands at 160 k-points): 17 s on 4 vCPUs (AMD EPYC).", "r²SCAN single point with density of states (7 atoms, 128 k-points, 1,024-point k-mesh for the density of states): 16 s on 4 vCPUs (AMD EPYC).", "r²SCAN+SOC single point with density of states (7 atoms, 128 k-points, 1,024-point k-mesh for the density of states): 12 s on 16 vCPUs (AMD EPYC).", "Together these used 17 vCPU-minutes."]}}